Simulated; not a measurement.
{"formula": "La6AsS5", "space_group": "C2/m", "property": "Bader charges", "method": {"name": "r²SCAN+rVV10, with Bader's analysis of the density", "program": "our DFT code", "known_error": "In our tests on over 100 crystals, our DFT code's and VASP's mean charges of an element differed by 0.01 e in the median, and by about 0.3 e at most, in perchlorates, where our DFT code's match a calculation with all the electrons."}, "notes": ["A Bader charge is not an oxidation state: in a salt it's usually smaller, and in an alloy it also counts how the atoms share the space.", "Our own script averages the atoms' charges, and gives any maximum of the density on a bond between two like atoms of a non-metal or metalloid to those atoms.", "Electrons between the atoms, as in an electride, count as an atom's unless the density has a maximum there."], "values": {"mean_charges_e": {"La": 1.6, "As": -1.81, "S": -1.55}, "mean_basin_volumes_Å3": {"La": 22.7, "As": 33.2, "S": 28.4}}, "structure": {"cell": {"a": 7.251, "b": 12.559, "c": 7.252, "beta": 109.5}, "sites": [["La", "4i", 0.252, 0, 0.7479], ["La", "8j", 0.2478, 0.332, 0.7473], ["As", "2a", 0, 0, 0], ["S", "2d", 0, 0.5, 0.5], ["S", "4g", 0, 0.333, 0], ["S", "4h", 0, 0.165, 0.5]], "relaxed_in": "r²SCAN+rVV10", "starting_structure": "a calculated one from the Alexandria database"}, "ground_state": {"method": "r²SCAN+rVV10", "program": "our DFT code", "energy_above_hull_meV_per_atom": 1, "magnetic_order": "none"}, "run_times": {"this_property": ["Our DFT code, r²SCAN+rVV10 single point with Bader charges (12 atoms, 288 k-points): 20 s on 16 vCPUs (AMD EPYC)."]}}